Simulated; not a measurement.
{"formula": "Sr4In3Sn", "space_group": "Pmm2", "property": "plasma frequency and Fermi velocity", "method": {"name": "r²SCAN", "program": "The DFT code and BoltzTraP2 26.3.1", "known_error": "In our tests on 28 metals, its plasma frequencies missed the measured ones by 13% in the median and were mostly too high, most of all in the magnets Fe and FeSn, at 1.7 and 2.6 times the measured."}, "notes": ["BoltzTraP2 interpolated the bands from 1210 irreducible k-points. The sums over the Fermi surface are at 300 K, without spin–orbit coupling. The plasma frequency is Drude's, unscreened. All electrons are taken to have one mean free path λ, which isn't calculated. Correlations that make electrons heavier are left out.", "These are the figures of the magnetic order that is given, and can change much with that order."], "caution": "The crystal's structure or ground state is in some doubt; see the notes after the results.", "values": {"plasma_frequency_eV": 1.34, "rms_fermi_velocity_1e5_m_per_s": 2.95, "resistivity_times_mean_free_path_1e-16_ohm_m2": 95.1, "lowest_plasma_frequency_eV": 0.67, "highest_plasma_frequency_eV": 2.02, "resistivity_times_mean_free_path_along_best_axis_1e-16_ohm_m2": 49.4, "resistivity_times_mean_free_path_along_worst_axis_1e-16_ohm_m2": 204}, "structure": {"cell": {"a": 4.779, "b": 4.794, "c": 12.519}, "sites": [["Sr", "1a", 0, 0, 0], ["Sr", "1b", 0, 0.5, 0.4939], ["Sr", "1c", 0.5, 0, 0.2745], ["Sr", "1d", 0.5, 0.5, 0.7845], ["In", "1a", 0, 0, 0.7104], ["In", "1b", 0, 0.5, 0.2101], ["In", "1c", 0.5, 0, 0.5662], ["Sn", "1d", 0.5, 0.5, 0.0652]], "relaxed_in": "r²SCAN", "starting_structure": "a calculated one from the Alexandria database"}, "ground_state": {"method": "r²SCAN", "program": "dft", "energy_above_hull_meV_per_atom": 25, "magnetic_order": "antiferromagnetic"}, "notes_on_the_results": {"notes": ["The plasma frequency is 2.02 eV along b, 0.94 along a and 0.67 along c, with a root mean square of 1.34. On their own k-mesh, these sums have 0.28 states per eV and atom at the Fermi level.", "The resistivity times λ is 49.4 × 10⁻¹⁶ Ω m² along b, 156 along a and 204 along c, with a harmonic mean of 95.1.", "The remaining notes are on the crystal's structure and ground state.", "Only some starts reach its moments, and DFT often gives such a metal moments that the real one lacks, so this one's may not be real."]}, "run_times": {"this_property": ["r²SCAN single point with band energies, 10 runs (16 atoms, 168 k-points, spin-polarised): from 56 s (bands at 36 k-points) to 3.5 min (bands at 605 k-points) on 16 vCPUs (AMD EPYC), summing to 25 min.", "BoltzTraP2, band interpolation and Boltzmann transport, 5 runs (16 atoms, 20 bands): from 4 s (36 irreducible k-points) to 14 s (1,210 irreducible k-points) on 4 vCPUs (AMD EPYC), summing to 32 s.", "Together these used 6.6 vCPU-hours."]}}